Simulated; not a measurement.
{"series": "The electrode's outermost N site at interface 1, in a stack of amorphous ZrO₂ between TiN(001) electrodes, by what takes it", "what_changes": "what takes it", "about": "These values are gathered from the members' own records, and the series may have further members that aren't given here. A pair of members is compared in the methods that have both. The methods disagree on it if two put it in opposite orders, each by more than any stated margin, and it's otherwise too close to tell if one is within that margin. Signs are counted likewise. A percentage is null where the mean size is within the margin. Agreement between methods doesn't show that they're right.", "quantities": [{"quantity": "the formation energy at the electrode's Fermi level, with atoms from their elements, in eV", "methods_and_checks": ["Plane-wave PAW DFT, with waves that fade out about a cutoff of 510 eV and end at 561, a shifted 2×2×1 k-mesh and 0.2 eV of Gaussian smearing, extrapolated to none. The meta-GGA r²SCAN relaxed all the atoms, and so did the screened hybrid HSE06 for a defect that was put over 3.5 Å into the oxide. The other values, with the meta-GGA LAK's and the GGA PBEsol's, are single points on r²SCAN's structures. Each functional's last run had a search for lower electronic states, and a free spin unless a note says otherwise. A hybrid gives the oxide the widest gap of these, and is the least suited to the metal. Against 10 measured barriers for electrons, in stacks with stoichiometric interfaces, HSE06 was 1.34 eV off on average (42% of their size), mostly too low. That failed our check, as it did no better between like cases than predicting no change. Against 8 measured barriers for electrons, in stacks with oxidised interfaces, HSE06 was 0.80 eV off on average (25% of their size), mostly too low. That failed our check, as it did no better between like cases than predicting no change. A defect's shift of the barrier had the measured sign in 9 of 9 cases in HSE06, as a median over sites, though 7 of those medians were under 0.1 eV. No formation energy or size of a shift was checked. The cell is neutral, so any charge on the defect comes from the electrodes, whose Fermi level sets it. Every value is for this cell's 8.6 × 10¹³ defects per cm², with no correction to a lone defect. Inside the oxide that density favours smaller charges, lowers a positive defect's levels and raises a negative one's. No value has vibrations or temperature. The site lies in the electrode's outer plane at interface 1, where N120 had five Ti."], "members": [{"member": "O", "note": "In HSE06, LAK, r²SCAN and PBEsol the oxide's inner atoms hold a little charge at the Fermi level, in the tails of the electrode's states or in states of their own. In HSE06 the spins of far atoms differ from the clean stack's, which adds noise to that energy.", "HSE06": -2.15, "LAK": -2.25, "r²SCAN": -2.21, "PBEsol": -2.11}, {"member": "a vacancy", "note": "In HSE06, LAK, r²SCAN and PBEsol the oxide's inner atoms hold a little charge at the Fermi level, in the tails of the electrode's states or in states of their own. In HSE06 the spins of far atoms differ from the clean stack's, which adds noise to that energy.", "HSE06": 2.64, "LAK": 2.95, "r²SCAN": 3.05, "PBEsol": 2.81}], "agreement": {"margin": 0.05, "all methods": {"on_each_member's_sign": {"agree": 2, "disagree": 0}, "on_each_pair's_order": {"agree": 1, "disagree": 0}}, "LAK against HSE06": {"on_each_member's_sign": {"agree": 2, "disagree": 0}, "on_each_pair's_order": {"agree": 1, "disagree": 0}, "mean_difference": 0.105, "mean_absolute_difference_as_percent_of_the_mean_size": 8.6, "mean_absolute_difference_in_changes_between_members_as_percent_of_their_mean_size": 8.6}, "r²SCAN against HSE06": {"on_each_member's_sign": {"agree": 2, "disagree": 0}, "on_each_pair's_order": {"agree": 1, "disagree": 0}, "mean_difference": 0.175, "mean_absolute_difference_as_percent_of_the_mean_size": 9.8, "mean_absolute_difference_in_changes_between_members_as_percent_of_their_mean_size": 9.8}, "PBEsol against HSE06": {"on_each_member's_sign": {"agree": 2, "disagree": 0}, "on_each_pair's_order": {"agree": 1, "disagree": 0}, "mean_difference": 0.105, "mean_absolute_difference_as_percent_of_the_mean_size": 4.4, "mean_absolute_difference_in_changes_between_members_as_percent_of_their_mean_size": 2.7}}}, {"quantity": "the shift of the electron barrier at the nearer interface, in eV", "methods_and_checks": ["Plane-wave PAW DFT, with waves that fade out about a cutoff of 510 eV and end at 561, a shifted 2×2×1 k-mesh and 0.2 eV of Gaussian smearing, extrapolated to none. The meta-GGA r²SCAN relaxed all the atoms, and so did the screened hybrid HSE06 for a defect that was put over 3.5 Å into the oxide. The other values, with the meta-GGA LAK's and the GGA PBEsol's, are single points on r²SCAN's structures. Each functional's last run had a search for lower electronic states, and a free spin unless a note says otherwise. A hybrid gives the oxide the widest gap of these, and is the least suited to the metal. Against 10 measured barriers for electrons, in stacks with stoichiometric interfaces, HSE06 was 1.34 eV off on average (42% of their size), mostly too low. That failed our check, as it did no better between like cases than predicting no change. Against 8 measured barriers for electrons, in stacks with oxidised interfaces, HSE06 was 0.80 eV off on average (25% of their size), mostly too low. That failed our check, as it did no better between like cases than predicting no change. A defect's shift of the barrier had the measured sign in 9 of 9 cases in HSE06, as a median over sites, though 7 of those medians were under 0.1 eV. No formation energy or size of a shift was checked. The cell is neutral, so any charge on the defect comes from the electrodes, whose Fermi level sets it. Every value is for this cell's 8.6 × 10¹³ defects per cm², with no correction to a lone defect. Inside the oxide that density favours smaller charges, lowers a positive defect's levels and raises a negative one's. No value has vibrations or temperature. The site lies in the electrode's outer plane at interface 1, where N120 had five Ti."], "members": [{"member": "O", "note": "In HSE06, LAK, r²SCAN and PBEsol the oxide's inner atoms hold a little charge at the Fermi level, in the tails of the electrode's states or in states of their own. In HSE06 the spins of far atoms differ from the clean stack's, which adds noise to that energy.", "HSE06": -0.07, "LAK": -0.04, "r²SCAN": -0.04, "PBEsol": -0.04}, {"member": "a vacancy", "note": "In HSE06, LAK, r²SCAN and PBEsol the oxide's inner atoms hold a little charge at the Fermi level, in the tails of the electrode's states or in states of their own. In HSE06 the spins of far atoms differ from the clean stack's, which adds noise to that energy.", "HSE06": -0.06, "LAK": -0.03, "r²SCAN": -0.03, "PBEsol": -0.02}], "agreement": {"margin": 0.02, "all methods": {"on_each_member's_sign": {"agree": 1, "disagree": 0, "too_close_to_tell": 1}, "on_each_pair's_order": {"agree": 0, "disagree": 0, "too_close_to_tell": 1}}, "LAK against HSE06": {"on_each_member's_sign": {"agree": 2, "disagree": 0}, "on_each_pair's_order": {"agree": 0, "disagree": 0, "too_close_to_tell": 1}, "mean_difference": 0.03, "mean_absolute_difference_as_percent_of_the_mean_size": 46.2, "mean_absolute_difference_in_changes_between_members_as_percent_of_their_mean_size": null}, "r²SCAN against HSE06": {"on_each_member's_sign": {"agree": 2, "disagree": 0}, "on_each_pair's_order": {"agree": 0, "disagree": 0, "too_close_to_tell": 1}, "mean_difference": 0.03, "mean_absolute_difference_as_percent_of_the_mean_size": 46.2, "mean_absolute_difference_in_changes_between_members_as_percent_of_their_mean_size": null}, "PBEsol against HSE06": {"on_each_member's_sign": {"agree": 1, "disagree": 0, "too_close_to_tell": 1}, "on_each_pair's_order": {"agree": 0, "disagree": 0, "too_close_to_tell": 1}, "mean_difference": 0.035, "mean_absolute_difference_as_percent_of_the_mean_size": 53.8, "mean_absolute_difference_in_changes_between_members_as_percent_of_their_mean_size": null}}}]}